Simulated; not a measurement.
{"material": "amorphous SiO₂/largely crystalline HfO₂ with an oxide layer of 75% Lu and 25% Dy", "family": "dipole layers between amorphous silica and largely crystalline hafnia", "design": {"dopant": "Dy", "codopant": "Lu", "share": 75}, "added_cations_1e14_per_cm2": {"Dy": 1.81, "Lu": 5.44}, "method": "Learned potentials made this structure. NEP89 quenched the two films, and PET-MAD relaxed them, and then, with every mass set to 25 u, melted the middle of the stack at 5000 K, held it at 3200 K for 4.5 ps, cooled it to 1400 K in 9 ps and then to 100 K, and relaxed it. r²SCAN in our DFT code at 500 eV (PAW, Γ point, dipole correction) then relaxed it for up to 12 steps, towards 0.12 eV/Å. Atoms tagged 0 stayed where the potentials put them, and those tagged 2 moved as one body. The undoped stacks' and crystalline oxides' values were calculated beforehand in our DFT code, with the same PAW files. A threshold shift is the vacuum step of a blank, which is the same stack with a layer of HfO₂, less this stack's. The learned potential is poor for open 4f shells, so it melted Y in place of Dy, and only the DFT relaxation tells the two apart. There Dy is trivalent, with its 4f electrons held in the core, so their levels are left out of the gap.", "check_against_measurements": "This method missed its check: for six elements, differences between mean shifts were 0.32 V off, where 0.25 was allowed and predicting no change gives 0.44. That supports a large change's direction, and not its size. The other quantities are unchecked. Measured with Dy alone, in other stacks: about −0.25 V from a 1 nm cap, of which an unknown share reached the interface (Van Elshocht et al., Journal of Vacuum Science and Technology B 27, 209, 2009). No measured shift was compared for Lu.", "limits": "There is no silicon channel, gate metal or fixed charge, and the layer was put at the interface by hand. The potentials have no explicit long-range electrostatics. PET-MAD's energies favour large dipoles more than r²SCAN's do, so it probably exaggerates differences between layers. The slab's free faces can set its gap. The melt's height is fixed by an assumed volume for each oxide, which the added thickness mostly repeats.", "note": "This is one small glass. Its step scatters from glass to glass by 0.6 to 1.2 V, depending on the layer, so only the mean of many is a prediction. A state's shares are as our DFT code divides it among the atoms, and another division would give other shares.", "caution": "Some of these results are doubtful; see the notes after them.", "zero_of_the_shifts": "The blank only adds HfO₂ to HfO₂, which should shift nothing, yet its vacuum step lies 0.26 ± 0.05 V from that of the stack with no layer, for an unknown cause. So the zero of these shifts is unsure by about that much, and those from the blank were mostly more negative than the measured ones.", "threshold_shift_of_all_cells_V": {"mean": -0.384, "standard_error": 0.072, "cells": 127, "mean_from_the_stack_with_no_layer": -0.117}, "r2SCAN": {"vacuum_step_hafnia_less_silica_eV": -1.127, "slab_gap_eV": 3.77, "highest_filled_state_shares": {"Si": 0.01, "O": 0.89, "Hf": 0.01, "Lu": 0.1, "Dy": 0.0}, "lowest_empty_state_shares": {"Si": 0.0, "O": 0.47, "Hf": 0.53, "Lu": 0.0, "Dy": 0.0}, "threshold_shift_V": -0.413, "largest_force_left_eV_per_angstrom": 0.032, "dopants": {"Dy": {"effective_coordination_number": 5.46, "oxygen_bond_angstrom": 2.252, "share_of_its_oxygens_on_Si": 0.4, "share_of_its_oxygens_on_Hf": 0.6}, "Lu": {"effective_coordination_number": 5.1, "oxygen_bond_angstrom": 2.207, "share_of_its_oxygens_on_Si": 0.52, "share_of_its_oxygens_on_Hf": 0.39}}, "Si_O_Si_bridges": 41, "oxygens_on_one_Si": 14, "O_O_bonds": 0}, "structure_from_the_learned_potentials": {"cell_angstrom": [10.5, 10.5, 30.0], "elements": "Si O Si O O O O Si Si Si O Si Si O O O O O Si O O O Si Si O O Si O O Si Si O Si O O O O O Si O O Si O O O O O Si Si O O O O Si Si O O O O O O Si Si O O O O Si O Si O O O Hf Hf O Hf Hf O Hf Hf O O O O O O O O O Hf Hf Hf O O O O O O O Hf Hf Hf Hf O O O O Hf O O O Hf O O Hf O O O O O Hf O O O O O Hf O O O O Hf O Hf Hf Hf Hf O O O O O Hf O O Lu Dy Dy O O O Lu Lu Lu O O Lu O O O O Lu O", "tags": "11111001000011011001110101010110000100111000010100101100000111001011101122211121121121111122211112121112121211111212221211212212111211111211122111111111111111111111", "positions_angstrom": [[6.292, 7.18, 9.865], [7.761, 9.345, 15.068], [2.236, 3.905, 11.13], [4.069, 9.286, 16.386], [7.497, 0.668, 10.442], [4.228, 0.771, 6.386], [3.615, 0.023, 8.74], [10.29, 6.786, 10.541], [8.544, 1.323, 6.502], [1.654, 8.799, 7.006], [7.317, 7.693, 6.483], [6.32, 3.353, 6.538], [8.189, 6.787, 11.81], [7.021, 3.128, 10.609], [10.498, 6.438, 8.927], [6.745, 6.388, 11.232], [1.052, 7.193, 11.388], [3.289, 8.769, 6.837], [4.272, 9.977, 7.355], [6.128, 8.736, 10.394], [7.581, 0.309, 17.744], [8.056, 7.347, 13.339], [1.027, 1.058, 6.217], [5.813, 3.037, 9.545], [3.034, 5.487, 8.403], [4.637, 2.05, 10.015], [7.544, 6.204, 7.125], [3.36, 5.139, 11.004], [8.376, 9.32, 8.366], [3.632, 1.307, 11.014], [6.974, 2.627, 14.322], [3.107, 3.1, 7.512], [0.102, 6.146, 7.347], [7.594, 2.522, 5.953], [7.888, 10.376, 6.086], [2.557, 0.811, 15.69], [9.104, 5.886, 6.818], [1.35, 9.315, 8.548], [3.55, 0.263, 16.82], [9.925, 0.044, 10.104], [8.978, 7.795, 10.771], [2.081, 4.222, 8.047], [1.308, 1.248, 7.822], [0.946, 4.78, 7.04], [2.177, 1.953, 5.439], [1.242, 4.491, 12.2], [8.712, 1.345, 8.146], [5.142, 9.086, 11.719], [7.343, 9.203, 7.086], [6.665, 4.953, 6.545], [5.433, 3.05, 14.483], [1.139, 9.95, 5.959], [4.42, 0.081, 11.661], [4.079, 5.548, 9.59], [8.544, 0.18, 9.27], [5.803, 9.532, 7.478], [6.145, 2.661, 8.016], [0.892, 7.412, 6.697], [7.179, 6.339, 8.704], [8.041, 3.853, 14.287], [1.664, 3.692, 9.585], [7.746, 1.944, 11.465], [2.012, 0.276, 8.934], [4.918, 3.121, 5.701], [4.738, 6.981, 9.471], [10.025, 1.533, 5.857], [2.097, 0.721, 10.5], [6.912, 8.327, 14.123], [2.932, 2.562, 11.802], [3.613, 2.255, 6.212], [5.271, 4.524, 9.428], [6.191, 9.168, 12.956], [2.075, 9.624, 22.712], [9.081, 7.952, 23.843], [0.342, 5.516, 22.234], [0.102, 6.415, 20.263], [9.01, 2.641, 21.726], [10.466, 2.528, 18.602], [9.09, 4.526, 22.74], [3.413, 3.988, 18.811], [5.41, 7.916, 20.223], [7.332, 6.707, 23.97], [9.947, 5.679, 14.797], [6.209, 1.456, 19.545], [5.579, 1.56, 23.417], [7.056, 1.743, 12.922], [7.242, 8.824, 20.338], [2.559, 0.006, 18.148], [3.181, 3.115, 17.046], [7.407, 1.071, 21.513], [3.822, 0.225, 23.25], [7.323, 0.224, 23.261], [5.578, 7.961, 23.836], [3.74, 8.942, 20.205], [3.819, 3.602, 21.037], [10.292, 9.042, 16.112], [1.131, 9.032, 19.902], [3.834, 9.147, 24.553], [0.123, 0.954, 17.404], [9.082, 1.556, 23.433], [0.594, 9.388, 17.859], [1.503, 2.508, 15.755], [2.42, 0.003, 20.17], [3.842, 5.519, 22.233], [4.002, 6.255, 20.241], [2.08, 1.56, 23.415], [7.08, 6.132, 20.226], [2.07, 7.053, 22.036], [6.251, 5.548, 18.189], [3.762, 1.066, 21.371], [1.956, 5.189, 19.124], [8.523, 3.038, 18.066], [2.048, 2.672, 21.666], [5.592, 4.533, 22.73], [9.347, 1.502, 20.002], [0.321, 0.222, 23.26], [5.572, 7.052, 22.03], [3.831, 6.705, 23.973], [5.786, 7.613, 18.256], [0.327, 9.142, 24.561], [0.314, 3.679, 16.996], [7.905, 0.12, 19.676], [7.321, 9.145, 24.561], [2.016, 2.316, 19.524], [2.091, 4.53, 22.731], [0.332, 6.701, 23.979], [7.355, 3.595, 21.209], [7.346, 5.517, 22.232], [0.255, 3.575, 21.128], [9.306, 8.999, 18.848], [7.442, 1.713, 15.608], [5.58, 9.625, 22.701], [6.661, 2.256, 17.646], [1.851, 7.73, 17.785], [4.19, 4.202, 15.466], [8.811, 7.236, 19.725], [5.653, 2.508, 21.314], [2.078, 7.956, 23.841], [4.036, 7.988, 11.995], [8.318, 6.154, 17.978], [0.865, 0.891, 21.391], [9.084, 7.049, 22.035], [9.075, 9.62, 22.715], [2.061, 7.107, 19.744], [3.939, 5.854, 14.454], [10.063, 9.882, 13.457], [9.955, 4.086, 13.307], [3.361, 7.294, 16.015], [6.236, 9.302, 16.762], [5.528, 3.823, 19.032], [10.492, 2.132, 14.452], [5.95, 7.656, 15.218], [9.32, 0.364, 15.275], [0.14, 0.622, 11.918], [2.704, 6.598, 12.749], [9.362, 5.634, 11.595], [2.463, 3.693, 14.62], [10.32, 7.83, 14.389], [4.279, 5.476, 17.28], [6.626, 4.242, 16.704], [9.305, 2.286, 11.799], [1.865, 7.581, 14.43], [8.869, 4.645, 16.379], [4.996, 0.967, 17.103]]}, "structure_after_r2SCAN": {"cell_angstrom": [10.5, 10.5, 30.0], "elements": "Si O Si O O O O Si Si Si O Si Si O O O O O Si O O O Si Si O O Si O O Si Si O Si O O O O O Si O O Si O O O O O Si Si O O O O Si Si O O O O O O Si Si O O O O Si O Si O O O Hf Hf O Hf Hf O Hf Hf O O O O O O O O O Hf Hf Hf O O O O O O O Hf Hf Hf Hf O O O O Hf O O O Hf O O Hf O O O O O Hf O O O O O Hf O O O O Hf O Hf Hf Hf Hf O O O O O Hf O O Lu Dy Dy O O O Lu Lu Lu O O Lu O O O O Lu O", "tags": "11111001000011011001110101010110000100111000010100101100000111001011101122211121121121111122211112121112121211111212221211212212111211111211122111111111111111111111", "positions_angstrom": [[6.263, 7.243, 9.785], [7.631, 9.512, 14.839], [2.258, 3.96, 11.066], [4.105, 9.441, 15.936], [7.445, 0.699, 10.359], [4.228, 0.771, 6.386], [3.615, 0.023, 8.74], [10.194, 6.867, 10.488], [8.544, 1.323, 6.502], [1.654, 8.799, 7.006], [7.317, 7.693, 6.483], [6.32, 3.353, 6.538], [8.095, 6.833, 11.705], [6.924, 3.176, 10.604], [10.498, 6.438, 8.927], [6.626, 6.463, 11.189], [0.845, 7.351, 11.464], [3.289, 8.769, 6.837], [4.272, 9.977, 7.355], [6.098, 8.81, 10.26], [7.607, 0.446, 17.376], [8.041, 7.417, 13.221], [1.027, 1.058, 6.217], [5.762, 3.095, 9.505], [3.034, 5.487, 8.403], [4.507, 2.201, 9.953], [7.544, 6.204, 7.125], [3.446, 5.132, 10.94], [8.376, 9.32, 8.366], [3.595, 1.389, 10.984], [6.969, 2.74, 14.066], [3.107, 3.1, 7.512], [0.102, 6.146, 7.347], [7.594, 2.522, 5.953], [7.888, 10.376, 6.086], [2.584, 0.936, 15.22], [9.104, 5.886, 6.818], [1.35, 9.315, 8.548], [3.56, 0.403, 16.373], [9.916, 0.083, 10.11], [8.854, 7.844, 10.651], [2.081, 4.222, 8.047], [1.308, 1.248, 7.822], [0.946, 4.78, 7.04], [2.177, 1.953, 5.439], [1.24, 4.689, 12.012], [8.712, 1.345, 8.146], [5.078, 9.164, 11.551], [7.343, 9.203, 7.086], [6.665, 4.953, 6.545], [5.412, 3.119, 14.115], [1.139, 9.95, 5.959], [4.454, 0.201, 11.593], [4.126, 5.588, 9.522], [8.544, 0.18, 9.27], [5.803, 9.532, 7.478], [6.145, 2.661, 8.016], [0.892, 7.412, 6.697], [7.179, 6.339, 8.704], [7.995, 3.995, 13.963], [1.661, 3.679, 9.559], [7.751, 1.986, 11.328], [2.012, 0.276, 8.934], [4.918, 3.121, 5.701], [4.726, 7.037, 9.343], [10.025, 1.533, 5.857], [2.092, 0.757, 10.48], [6.875, 8.371, 13.967], [2.854, 2.608, 11.796], [3.613, 2.255, 6.212], [5.326, 4.602, 9.296], [6.08, 9.132, 12.812], [2.048, 9.687, 22.278], [9.054, 8.016, 23.408], [0.315, 5.579, 21.8], [0.061, 6.52, 19.82], [8.985, 2.708, 21.298], [10.448, 2.669, 18.211], [9.064, 4.59, 22.306], [3.394, 4.065, 18.426], [5.345, 8.017, 19.827], [7.305, 6.771, 23.536], [9.971, 5.766, 14.468], [6.186, 1.511, 19.17], [5.552, 1.624, 22.983], [7.168, 1.7, 12.809], [7.195, 8.886, 19.87], [2.555, 0.1, 17.682], [3.131, 3.17, 16.681], [7.416, 1.137, 21.092], [3.795, 0.288, 22.815], [7.296, 0.288, 22.827], [5.552, 8.024, 23.402], [3.752, 9.113, 19.794], [3.788, 3.685, 20.62], [10.212, 9.066, 15.79], [1.142, 9.129, 19.482], [3.807, 9.21, 24.118], [0.115, 1.055, 17.01], [9.055, 1.62, 22.998], [0.605, 9.483, 17.453], [1.5, 2.607, 15.352], [2.404, 0.128, 19.717], [3.815, 5.582, 21.798], [3.96, 6.345, 19.814], [2.054, 1.624, 22.98], [7.055, 6.197, 19.803], [2.043, 7.117, 21.602], [6.214, 5.65, 17.824], [3.73, 1.165, 20.952], [1.898, 5.221, 18.751], [8.504, 3.246, 17.766], [2.018, 2.74, 21.246], [5.565, 4.596, 22.295], [9.344, 1.597, 19.567], [0.294, 0.286, 22.826], [5.545, 7.116, 21.596], [3.804, 6.769, 23.539], [5.634, 7.676, 17.867], [0.3, 9.206, 24.127], [0.246, 3.744, 16.548], [7.935, 0.189, 19.285], [7.294, 9.209, 24.127], [2.0, 2.365, 19.121], [2.064, 4.594, 22.297], [0.305, 6.765, 23.545], [7.329, 3.657, 20.797], [7.32, 5.58, 21.798], [0.228, 3.657, 20.684], [9.316, 9.112, 18.487], [7.48, 1.915, 15.379], [5.554, 9.689, 22.266], [6.659, 2.391, 17.326], [1.872, 7.808, 17.395], [4.204, 4.283, 15.14], [8.77, 7.342, 19.306], [5.62, 2.58, 20.897], [2.051, 8.019, 23.407], [3.896, 8.125, 11.714], [8.259, 6.325, 17.556], [0.825, 0.965, 20.971], [9.058, 7.113, 21.6], [9.048, 9.683, 22.281], [2.008, 7.164, 19.317], [4.021, 5.949, 14.154], [9.998, 9.956, 13.261], [9.926, 4.163, 13.008], [3.488, 7.393, 15.748], [6.198, 9.43, 16.527], [5.517, 3.892, 18.663], [10.534, 2.151, 13.999], [5.982, 7.656, 15.091], [9.245, 0.438, 15.039], [0.177, 0.808, 11.896], [2.687, 6.671, 12.562], [9.259, 5.679, 11.429], [2.462, 3.839, 14.279], [10.405, 7.9, 14.023], [4.233, 5.514, 16.957], [6.564, 4.357, 16.326], [9.291, 2.437, 11.535], [1.945, 7.697, 14.237], [8.827, 4.798, 16.017], [4.989, 1.112, 16.728]]}, "notes_on_the_results": {"known_limit": "Where our DFT code holds a lanthanide's 4f shell in the core, it uses pslibrary's PAW files with an added f projector. That projector was set by agreement with VASP, so a repeat in VASP isn't wholly independent. "}, "run_times": ["melt and quench of 2 cells with the learned potential PET-MAD, 64 runs (164 atoms): 2,667 to 5,602 s each on 4 vCPUs (AMD EPYC, Intel Xeon).", "r²SCAN relaxation in our DFT code, 127 runs (164 atoms): 112 to 2,844 s each on 16 vCPUs (AMD EPYC, Intel Xeon).", "HSE06 single point in our DFT code, 4 runs (164 atoms): 563 to 2,771 s each on 16 vCPUs (AMD EPYC, Intel Xeon)."]}